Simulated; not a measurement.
{"formula": "Ti2VGa", "space_group": "Ama2", "property": "relaxed structure and formation energy", "method": {"name": "r²SCAN", "program": "dft", "known_error": "On magnetic metals in our tests, it missed measured formation enthalpies by 0.08 eV per atom and volumes by 2% on average. Its competing phases and elements may have used any of our builds. Put on one zero, their energies agreed within 0.13 meV per atom in nine of ten, but about one magnetic run in fifty ended in another state."}, "notes": ["A learned potential took the relaxation's first steps, and DFT finished it. No distortion of lower symmetry was looked for, except any that an order of spins or orbitals brings, so the crystal may be unstable against one.", "The hull is built from a list of measured and predicted phases of these elements, in the same method. Most of those were relaxed by a learned potential and then loosely by DFT, which in a few left the potential's cell as it was.", "In our tests the cohesive energies of 22 transition metals missed by 0.4 eV per atom on average, and a compound carries its elements' errors in proportion.", "The states at the Fermi level are averaged over about 0.1 eV.", "A label such as Ti1 counts that element's sites, in the structure's order.", "The formation energy is relative to ω-Ti (lower in r²SCAN than its usual form), bcc V and α-Ga.", "Our list of phases has no other structure of this formula, so none was compared.", "r²SCAN can give a metal moments that are too large, or that the real one lacks, and can choose the wrong order."], "caution": "Some of these results are doubtful; see the notes after them.", "values": {"formation_energy_eV_per_atom": -0.303, "energy_above_hull_meV_per_atom": 42, "cohesive_energy_eV_per_atom": 4.52, "band_gap_eV": 0.0, "states_at_fermi_level_per_eV_per_atom": 0.82, "unenhanced_sommerfeld_coefficient_mJ_per_K2_per_mol_of_atoms": 1.94, "density_g_per_cm3": 5.78, "volume_Å3_per_atom": 15.54, "magnetic_order": "antiferromagnetic", "kind_of_order_is_decided_in_this_method": true, "net_moment_μB_per_formula_unit": 0.0, "dimensions_of_bonding": 3, "is_polar": true, "nearest_neighbours_Å": {"Ti–Ti": 2.49, "Ti–V": 2.49, "Ti–Ga": 2.76}, "neighbours": {"Ti1": "6 Ti (2 at 2.49, 2 at 3.04 and 2 at 3.10 Å), 4 Ga (2 at 2.77 and 2 at 2.81 Å) and 4 V (2 at 3.04 and 2 at 3.05 Å)", "Ti2": "4 V (1 at 2.49, 1 at 2.50 and 2 at 3.04 Å), 4 Ga (1 at 2.76, 2 at 2.80 and 1 at 2.82 Å) and 6 Ti (2 at 3.04, 2 at 3.07 and 2 at 3.10 Å)", "V": "8 Ti (2 at 2.49 to 2.50 and 6 at 3.04 to 3.05 Å), 4 Ga (2 at 2.78, 1 at 2.79 and 1 at 2.80 Å) and 2 V at 3.08 Å", "Ga": "8 Ti at 2.76 to 2.82 Å and 4 V (2 at 2.78, 1 at 2.79 and 1 at 2.80 Å) [icosahedron]"}, "lowest_mixture_of_other_formulas": [{"formula": "Ti2Ga", "space_group": "P6_3/mmc", "share_of_atoms": 0.75, "formation_energy_eV_per_atom": -0.46, "structure_is_from": "the Materials Project"}, {"formula": "V", "share_of_atoms": 0.25}], "energy_above_that_mixture_meV_per_atom": 42}, "structure": {"cell": {"a": 4.987, "b": 7.065, "c": 7.059}, "sites": [["Ti", "4a", 0, 0, 0], ["Ti", "4b", 0.25, 0.1264, 0.3824], ["V", "4b", 0.25, 0.3725, 0.1292], ["Ga", "4b", 0.25, 0.2487, 0.7534]], "relaxed_in": "r²SCAN", "before_relaxation": {"source": "a calculated one from the Open Quantum Materials Database", "space_group": "Ama2", "cell": {"a": 4.979, "b": 6.997, "c": 6.979}, "sites": [["Ti", "4a", 0, 0, 0], ["Ti", "4b", 0.25, 0.1271, 0.3846], ["V", "4b", 0.25, 0.3773, 0.1344], ["Ga", "4b", 0.25, 0.248, 0.7559]]}}, "notes_on_the_results": {"notes": ["In its magnetic order, a distortion shifts atoms by up to 0.04 Å, which is averaged out in the structure that is given."]}, "run_times": {"relaxation_and_ground_state": ["The learned potential PET-OMat, first guess at the structure, which DFT may not use (8 atoms): 8 s on 4 vCPUs (AMD EPYC).", "r²SCAN single point, 6 runs (8 atoms): from 17 s (360 k-points, light settings) to 59 s (384 k-points, spin-polarised, light settings) on 4 vCPUs (Intel Xeon), summing to 4.0 min.", "r²SCAN single point, 13 runs (spin-polarised): from 22 s (8 atoms, 360 k-points, light settings) to 4.7 min (32 atoms, 180 k-points) on 16 vCPUs, summing to 14 min.", "r²SCAN relaxation, 3 runs (spin-polarised, 6 steps): from 42 s (8 atoms, 320 k-points) to 2.5 min (32 atoms, 80 k-points) on 16 vCPUs (Intel Xeon), summing to 4.2 min.", "r²SCAN single point with band energies (32 atoms, 180 k-points, bands at 118 k-points, spin-polarised): 3.3 min on 16 vCPUs (Intel Xeon).", "Together these used 6.1 vCPU-hours."]}}